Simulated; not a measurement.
{"formula": "Au3Ge2Bi2", "space_group": "C2/m", "property": "electric field gradients and quadrupole couplings", "method": {"name": "r²SCAN+rVV10", "program": "dft", "known_error": "These runs use's own PAW data, which differ from the ground state's."}, "notes": ["Spin–orbit coupling is left out, which can move the gradients at and beside Au and Bi. In our tests it moved some heavy elements' by next to nothing, and Bi's in Bi₂Se₃ by over half."], "caution": "Some of these results are doubtful; see the notes after them.", "values": {"sites": {"Au1": {"Vzz_1e21_V_per_m2": 22.1, "asymmetry": 0.46, "isotope": "197Au", "quadrupole_coupling_size_MHz": 292, "highest_NQR_line_MHz": 151}, "Au2": {"Vzz_1e21_V_per_m2": 8.31, "asymmetry": 0.07, "isotope": "197Au", "quadrupole_coupling_size_MHz": 110, "highest_NQR_line_MHz": 55.0}, "Ge": {"Vzz_1e21_V_per_m2": -6.52, "asymmetry": 0.53, "isotope": "73Ge", "quadrupole_coupling_size_MHz": 30.9, "highest_NQR_line_MHz": 5.03}, "Bi": {"Vzz_1e21_V_per_m2": 18.4, "asymmetry": 0.99, "isotope": "209Bi", "quadrupole_coupling_size_MHz": 188, "highest_NQR_line_MHz": 28.6}}}, "structure": {"cell": {"a": 10.987, "b": 4.291, "c": 7.207, "beta": 88.25}, "sites": [["Au", "2a", 0, 0, 0], ["Au", "4i", 0.2223, 0, 0.7638], ["Ge", "4i", 0.3637, 0, 0.0486], ["Bi", "4i", 0.1383, 0, 0.3881]], "relaxed_in": "r²SCAN+rVV10", "starting_structure": "a calculated one from the Alexandria database"}, "ground_state": {"method": "r²SCAN+rVV10", "program": "dft", "energy_above_hull_meV_per_atom": 123, "magnetic_order": "none"}, "notes_on_the_results": {"notes": ["The gradients are for atoms at rest. Vzz is the tensor's principal value of largest size. A coupling is the size of eQVzz/h, for the isotope's tabulated quadrupole moment Q (Stone, IAEA, INDC(NDS)-0833, 2021, and for Bi arXiv:2503.19488). A site's number counts its element's sites in the structure's order.", "By Löwdin's projections in the DFT code, Bi's p orbital along the axis of Vzz holds 1.01 electrons, and the two across it 1.08 each on average. These counts move charge from anions to cations, so they compare only between sites with like neighbours, and to about 0.03 electron. In our tests an imbalance of under 0.2 electron followed the gradient poorly.", "The gradient at Au1 and Au2 is less sure than the known error says. Those of linear gold(I) were 11 to 38% too small, and those of square-planar gold(III) up to 1.9 mm/s off, most of all where the measured one is near zero.", "At Au1, Au2 and Ge, a coarser mesh of k-points may change the gradient by up to a quarter, or by 0.04 × 10²¹ V/m² where it is small.", "Where the asymmetry is near 1, Vzz's sign and axis say little."]}, "run_times": {"this_property": ["r²SCAN+rVV10 single point with electric field gradients (7 atoms, 2,520 k-points): 72 s on 16 vCPUs (Intel Xeon).", "r²SCAN+rVV10 single point with electric field gradients on a coarser k-mesh as a check (7 atoms, 1,296 k-points): 1.9 min on 4 vCPUs (Intel Xeon).", "r²SCAN+rVV10 single point (7 atoms, 576 k-points): 17 s on 16 vCPUs (Intel Xeon).", "Together these used 31 vCPU-minutes."]}}